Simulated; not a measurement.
{"formula": "Y8In2Ga", "space_group": "C2/m", "property": "electric field gradients and quadrupole couplings", "method": {"name": "r²SCAN", "program": "dft", "known_error": "In our tests on 74 crystals, none a known magnet or with a U, 83 quadrupole couplings lay typically 10% from the measured ones, but small ones can be far off, and in four salts with nearly degenerate d orbitals Fe's Mössbauer splittings were mostly 1.6 to 3 times too large."}, "notes": ["The gradients are for atoms at rest. Vzz is the tensor's principal value of largest size. A coupling is the size of eQVzz/h, for the isotope's tabulated quadrupole moment Q (Stone, IAEA, INDC(NDS)-0833, 2021). A site's number counts its element's sites in the structure's order.", "Spin–orbit coupling is left out, which can move the gradients at and beside In. In our tests it moved some heavy elements' by next to nothing, and Bi's in Bi₂Se₃ by over half.", "The gradients are those of the magnetic state, whose order, uneven filling of the orbitals or slight distortion can give a site a gradient or an asymmetry that the structure's symmetry forbids. Where it makes a site's atoms differ, the largest is given. An NQR line leaves out the hyperfine field of that order, which would split it."], "caution": "Some of these results are doubtful; see the notes after them.", "values": {"sites": {"Y1": {"Vzz_1e21_V_per_m2": 3.59, "asymmetry": 0.67}, "Y2": {"Vzz_1e21_V_per_m2": -5.19, "asymmetry": 0.14}, "Y3": {"Vzz_1e21_V_per_m2": -4.57, "asymmetry": 0.01}, "Y4": {"Vzz_1e21_V_per_m2": 5.05, "asymmetry": 0.1}, "In": {"Vzz_1e21_V_per_m2": 6.28, "asymmetry": 0.33, "isotope": "115In", "quadrupole_coupling_size_MHz": 117, "highest_NQR_line_MHz": 19.4}, "Ga": {"Vzz_1e21_V_per_m2": 2.38, "asymmetry": 0.03, "Vzz_axis": "at 23° to its shortest bond (to Y)", "isotope": "69Ga", "quadrupole_coupling_size_MHz": 9.83, "highest_NQR_line_MHz": 4.92}}}, "structure": {"cell": {"a": 19.11, "b": 5.175, "c": 6.765, "beta": 106.86}, "sites": [["Y", "4i", 0.0907, 0, 0.4574], ["Y", "4i", 0.1536, 0, 0.9869], ["Y", "4i", 0.2885, 0, 0.6844], ["Y", "4i", 0.4812, 0, 0.2202], ["In", "4i", 0.3218, 0, 0.2573], ["Ga", "2a", 0, 0, 0]], "relaxed_in": "r²SCAN", "starting_structure": "a calculated one from the Alexandria database"}, "ground_state": {"method": "r²SCAN", "program": "dft", "energy_above_hull_meV_per_atom": 78, "magnetic_order": "ferromagnetic", "kind_of_order_is_decided_in_this_method": false}, "notes_on_the_results": {"notes": ["By Löwdin's projections, Ga's p orbital along the axis of Vzz holds 0.89 electrons, and the two across it 0.93 each on average. These counts move charge from anions to cations, so they compare only between sites with like neighbours, and to about 0.03 electron. In our tests an imbalance of under 0.2 electron followed the gradient poorly.", "At Y1, Y2, Y3, Y4 and In, a coarser mesh of k-points may change the gradient by up to a quarter, or by 0.04 × 10²¹ V/m² where it is small.", "The remaining notes are on the crystal's structure and ground state.", "The magnetic order is undecided, since the lowest states are too close to rank with confidence. DFT often gives a metal weak moments that the real one lacks, so this one's may not be real."]}, "run_times": {"this_property": ["r²SCAN single point with electric field gradients, 2 runs (11 atoms, spin-polarised): 69 s (288 k-points) and 3.8 min (576 k-points) on 16 vCPUs (Intel Xeon).", "r²SCAN single point (11 atoms, 288 k-points, spin-polarised): 94 s on 16 vCPUs (Intel Xeon).", "Together these used 1.7 vCPU-hours."]}}